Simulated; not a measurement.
{"formula": "C8H18MnN16O6", "space_group": "P-1", "property": "band gap and magnetic moments under pressure", "method": {"name": "r²SCAN+rVV10, from cells of slightly less and more volume with the shape and atoms relaxed, at 0 K", "program": "dft", "known_error": "In our tests of r²SCAN on nine mostly stiff crystals without moments, the gap's dE/d ln V was on average 1.0 eV from the measured one and its dE/dP 7 meV per GPa, though a soft crystal's error per GPa can be many times that, and those tests say nothing of a magnet's slopes."}, "notes": ["Its molecules, chains or layers are only weakly bound to one another, so the modulus, and any slope per GPa, is rough.", "The remaining notes are on the crystal's structure and ground state.", "Without a U, the gap in r²SCAN+rVV10 of a compound with moments on an open d shell can be several times too narrow.", "r²SCAN+rVV10 can choose the wrong magnetic order, or give one to a crystal that really has none."], "caution": "The crystal's structure or ground state is in some doubt; see the notes after the results.", "structure": {"cell": {"a": 6.159, "b": 6.675, "c": 12.06, "alpha": 84.2, "beta": 89.96, "gamma": 66.97}, "sites": [["Mn", "1a", 0, 0, 0], ["C", "2i", 0.281, 0.189, 0.6988], ["C", "2i", 0.3907, 0.7367, 0.5571], ["C", "2i", 0.432, 0.2476, 0.5165], ["C", "2i", 0.4625, 0.2058, 0.628], ["O", "2i", 0.0245, 0.7168, 0.9176], ["O", "2i", 0.3525, 0.3903, 0.1187], ["O", "2i", 0.373, 0.8023, 0.045], ["N", "2i", 0.0428, 0.8209, 0.244], ["N", "2i", 0.0642, 0.728, 0.6221], ["N", "2i", 0.0637, 0.2115, 0.6649], ["N", "2i", 0.1032, 0.1384, 0.8425], ["N", "2i", 0.1722, 0.7541, 0.5293], ["N", "2i", 0.2127, 0.6957, 0.7045], ["N", "2i", 0.3082, 0.1434, 0.8098], ["N", "2i", 0.4168, 0.6997, 0.6682], ["H", "2i", 0.0988, 0.7018, 0.8451], ["H", "2i", 0.107, 0.3303, 0.0899], ["H", "2i", 0.0826, 0.7697, 0.4504], ["H", "2i", 0.2673, 0.2718, 0.4738], ["H", "2i", 0.334, 0.5422, 0.0997], ["H", "2i", 0.4083, 0.3531, 0.1972], ["H", "2i", 0.3725, 0.8196, 0.3288], ["H", "2i", 0.4754, 0.8358, 0.0972], ["H", "2i", 0.4707, 0.744, 0.9813]], "relaxed_in": "r²SCAN+rVV10", "starting_structure": "a measured one from the Crystallography Open Database"}, "values": {"gap_slope_with_pressure_meV_per_GPa": -186, "gap_slope_with_log_volume_eV": 3.57, "least_direct_gap_slope_with_log_volume_eV": 3.37, "log_moment_slope_with_log_volume": -0.01, "hydrostatic_bulk_modulus_GPa": 19.2}, "ground_state": {"method": "r²SCAN+rVV10", "program": "dft", "energy_above_hull_meV_per_atom": 234, "band_gap_eV": 1.5, "magnetic_order": "ferromagnetic", "kind_of_order_is_decided_in_this_method": false}, "notes_on_the_results": {"notes": ["With 2% less and more volume (steps of 0.02 in ln V), and the shape and atoms relaxed, in the same magnetic order, the pressure changes by +0.41 and −0.36 GPa, which is a bulk modulus of 19.2 GPa. Each 1% of volume changes a by 0.25%, b by 0.60% and c by −0.01%, and the angles too.", "The r²SCAN+rVV10 gap changes by −72 meV when squeezed and by +71 meV when stretched, so dE/d ln V is 3.57 eV and dE/dP is −186.0 meV per GPa.", "The least direct gap changes by −67 meV when squeezed and by +67 meV when stretched, so its dE/d ln V is 3.37 eV and its dE/dP is −175.2 meV per GPa.", "The integral of the spin density's size, which is 0.10 μB per atom, changes by +0.02% when squeezed and by −0.01% when stretched, so d ln m/d ln V is −0.01. The net moment doesn't change.", "The remaining notes are on the crystal's structure and ground state.", "Its volume ends 6% smaller than in the measured structure from which it began. The calculation leaves out thermal and zero-point expansion.", "The magnetic order is undecided, since the lowest states are too close to rank with confidence."]}, "run_times": {"this_property": ["r²SCAN+rVV10 relaxation in a fixed cell, 11 runs (49 atoms, 96 k-points, spin-polarised): from 64 s (1 step) to 4.4 min (8 steps) on 16 vCPUs (Intel Xeon), summing to 30 min.", "r²SCAN+rVV10 single point with band energies, 3 runs (49 atoms, 96 k-points, spin-polarised): from 49 s (bands at 62 k-points) to 89 s (bands at 45 k-points) on 16 vCPUs (Intel Xeon), summing to 3.7 min.", "Together these used 9.0 vCPU-hours."]}}